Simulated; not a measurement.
{"formula": "Zr5Ga2Si2", "space_group": "Cmce", "property": "electric field gradients and quadrupole couplings", "method": {"name": "r²SCAN", "program": "dft", "known_error": "In our tests on 74 crystals, 83 quadrupole couplings of various elements lay typically 10% from the measured ones, and within 25% four times in five, though small ones can be far off."}, "notes": ["The gradients are for atoms at rest. Vzz is the tensor's principal value of largest size. A coupling is the size of eQVzz/h, for the isotope's tabulated quadrupole moment Q (Stone, IAEA, INDC(NDS)-0833, 2021). A site's number counts its element's sites in the structure's order."], "caution": "Some of these results are doubtful; see the notes after them.", "values": {"sites": {"Zr1": {"Vzz_1e21_V_per_m2": 1.26, "asymmetry": 0.18, "isotope": "91Zr", "quadrupole_coupling_size_MHz": 5.38, "highest_NQR_line_MHz": 1.6}, "Zr2": {"Vzz_1e21_V_per_m2": 5.79, "asymmetry": 0.36, "isotope": "91Zr", "quadrupole_coupling_size_MHz": 24.7, "highest_NQR_line_MHz": 7.22}, "Ga": {"Vzz_1e21_V_per_m2": 7.3, "asymmetry": 0.15, "Vzz_axis": "at 89° to its shortest bond (to Zr)", "isotope": "69Ga", "quadrupole_coupling_size_MHz": 30.2, "highest_NQR_line_MHz": 15.1}, "Si": {"Vzz_1e21_V_per_m2": 1.98, "asymmetry": 0.12}}}, "structure": {"cell": {"a": 13.728, "b": 7.127, "c": 7.119}, "sites": [["Zr", "4a", 0, 0, 0], ["Zr", "16g", 0.132, 0.1784, 0.3247], ["Ga", "8d", 0.211, 0, 0], ["Si", "8f", 0, 0.1216, 0.6226]], "relaxed_in": "r²SCAN", "starting_structure": "a calculated one from the Alexandria database"}, "ground_state": {"method": "r²SCAN", "program": "dft", "energy_above_hull_meV_per_atom": 77, "magnetic_order": "none"}, "notes_on_the_results": {"notes": ["By Löwdin's projections, Ga's p orbital along the axis of Vzz holds 0.75 electrons, and the two across it 0.90 each on average. These counts move charge from anions to cations, so they compare only between sites with like neighbours, and to about 0.03 electron. In our tests an imbalance of under 0.2 electron followed the gradient poorly.", "At Zr1, Zr2 and Si, a coarser mesh of k-points may change the gradient by up to a quarter, or by 0.04 × 10²¹ V/m² where it is small."]}, "run_times": {"this_property": ["r²SCAN single point with electric field gradients, 2 runs (18 atoms): 18 s (256 k-points) and 24 s (640 k-points) on 16 vCPUs (Intel Xeon).", "r²SCAN single point (18 atoms, 256 k-points): 25 s on 16 vCPUs (Intel Xeon).", "Together these used 18 vCPU-minutes."]}}